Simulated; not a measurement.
{"formula": "Cu6Zn3As4S12", "space_group": "R3", "property": "point defect", "of": {"defect": "As vacancy", "site": ["As", "9b", 0.1629, 0.1168, 0.9969]}, "method": {"name": "HSE06 supercell at one k-point, with the atoms held where r²SCAN left them after a search in PBEsol, and corrected for its size", "program": "VASP 6.6.1, with our DFT code for the band gap and the permittivities, and pydefect 0.10.1 for the correction", "known_error": "This sort of defect wasn't checked systematically, but donors' levels deeper than 0.1 eV were 0.3 eV from measured ones on average, and anion vacancies' 0.5 eV."}, "notes": ["VASP then ran HSE06 on six of the defect's structures and on the perfect cell, with the atoms held. Those are the states that were stable in r²SCAN or might become so, and the hybrid hasn't tested any other charge. The valence-band top is the perfect cell's highest level, moved by r²SCAN's step from its k-point to the true top, and the gap of 1.6 eV is HSE06's by our DFT code.", "Only the nearest neighbours are listed, so longer bonds may be left out.", "The remaining notes are on the crystal's structure and ground state.", "r²SCAN puts Cu's and Ag's filled d levels too high, so such a compound's gap is typically 0.6 to 1.1 eV too narrow, and can close."], "caution": "Some of these results are doubtful; see the notes after them.", "structure": {"cell": {"a": 13.43, "c": 9.141}, "sites": [["Cu", "9b", 0.037, 0.592, 0], ["Cu", "9b", 0.0526, 0.1674, 0.6776], ["Zn", "9b", 0.1067, 0.3584, 0.9963], ["As", "3a", 0, 0, 0.3121], ["As", "9b", 0.1629, 0.1168, 0.9969], ["S", "9b", 0.0311, 0.5977, 0.7501], ["S", "9b", 0.0453, 0.1694, 0.4274], ["S", "9b", 0.1052, 0.3551, 0.7393], ["S", "9b", 0.1921, 0.1317, 0.7541]], "relaxed_in": "r²SCAN", "starting_structure": "a calculated one from the Materials Cloud three-dimensional crystals database, as copied in the data set Massive Atomic Diversity"}, "values": {"host_band_gap_eV": 1.64, "stable_charges": [1, -1, -2, -3], "further_charges_may_be_stable": true, "transition_levels": [{"charges": "+1/-1", "above_valence_band_eV": null, "below_conduction_band_eV": null}, {"charges": "-1/-2", "above_valence_band_eV": null, "below_conduction_band_eV": null}, {"charges": "-2/-3", "above_valence_band_eV": null, "below_conduction_band_eV": null}]}, "ground_state": {"method": "r²SCAN", "program": "our DFT code", "energy_above_hull_meV_per_atom": 32, "magnetic_order": "none"}, "notes_on_the_results": {"notes": ["Charges from +3 to −3 were calculated, in a supercell of 50 atoms whose images lie 9.9 Å apart. There, at one mean-value k-point, away from Γ, VASP relaxed 40 defect structures with PBEsol, and then, with r²SCAN, the best at each charge that the defect held. A relaxation stops, often at its first step in the second functional, once it is predicted to gain under 4 meV more in the first or 8 meV in the second, and that gain is counted. One that runs out of steps may have up to 50 meV left. The size correction (after Kumagai and Oba) uses a static permittivity of 12.1 to 12.3 by axis. Of two sites it is on the one that is lowest at a charge of −3, by 0.03 eV in PBEsol. Its other charges were started only there, and on another site its levels may differ.", "A hybrid can put a charge's structures and spins in another order than r²SCAN does, and tends to favour bonds between anions. So any other one that r²SCAN had relaxed was to be repeated too, if by r²SCAN's differences of energy it would come within 0.2 eV of being stable in HSE06, or within 0.8 eV where it has more such bonds than r²SCAN's choice. That added one run, at a charge of −1. For the charge of −1, a state with one more such bond and no unpaired electron lies 0.20 eV below the first one that HSE06 ran, and takes its place. r²SCAN had put it 0.55 eV above its own choice.", "As the Fermi level rises through the gap, the defect's charge goes from +1 to −1, then −2, then −3.", "At a charge of −3, its 3 nearest S (at first 2.25 to 2.36 Å away) move about 0.1 Å inwards. At a charge of −2, with one unpaired electron and 43% of the atoms' spin on one S, its 3 nearest S (at first 2.25 to 2.36 Å away) move by up to 0.1 Å outwards and 0.2 Å inwards. At a charge of −1, its 3 nearest S (at first 2.25 to 2.36 Å away) move by up to 0.7 Å inwards, and two S have formed a bond of 2.17 Å. At a charge of +1, one S atom nearby moves 2.4 Å, into the empty site, and then has 2 S at 2.10 to 2.13 Å.", "At a charge of −1 or above, the vacancy's holes can bond the anions around it in many ways. So further starting structures brought those anions together, or moved one towards the empty site. The most promising new structures, if any, were also relaxed in r²SCAN, and count where it finds them clearly lower. A still lower one isn't ruled out. That near the conduction-band bottom, and at so high a charge, (−2/−3) may not lie in the gap at all, given the error of the correction for the cell's size.", "The study in r²SCAN has these doubts, which the hybrid hasn't tested. With the Fermi level at the conduction-band bottom, Zn on As's site and a distant vacancy of Zn together may cost less, so there this vacancy may turn into such a pair.", "Separate calculations, on this crystal or similar ones, suggest that, at a charge of −2 or −3, the vacancy may have a lower structure than this search found, in which an atom of another element has left its own site for the empty one. So the values that this is estimated to change most aren't given, and others may be off by some tenths of an eV. The other values and notes are for the structures that were found, which may persist behind a barrier that wasn't calculated."]}, "run_times": {"this_property": ["Our DFT code, r²SCAN single point (25 atoms, 3×3×3 k-mesh): 21 s on 4 vCPUs (AMD EPYC).", "Our DFT code, HSE06 single point with band energies (25 atoms, 28 k-points, bands at 2 k-points): 4.5 min on 16 vCPUs (AMD EPYC).", "Our DFT code, r²SCAN single point with band energies (25 atoms, 54 k-points, bands at 4 k-points): 17 s on 16 vCPUs (AMD EPYC).", "Our DFT code, r²SCAN DFPT Γ-point phonons, permittivity and Born charges with their ground state (25 atoms, 4×4×4 k-mesh, further k-points of its own for the field's response): 6.5 min on 16 vCPUs (AMD EPYC).", "pydefect, finite-size charge corrections, 55 runs: 2 to 4 s each on 4 vCPUs, summing to 2.0 min.", "Its runs, timed or not, include those on the perfect crystal, and the semilocal search for the defect's structures."]}}